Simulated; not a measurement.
{"material": "amorphous SiO₂/largely crystalline HfO₂ with an oxide layer of 75% Al and 25% P", "family": "dipole layers between amorphous silica and largely crystalline hafnia", "design": {"dopant": "Al", "codopant": "P", "share": 25}, "added_cations_1e14_per_cm2": {"Al": 5.44, "P": 1.81}, "method": "Learned potentials made this structure. NEP89 quenched the two films, and PET-MAD relaxed them, and then, with every mass set to 25 u, melted the middle of the stack at 5000 K, held it at 3200 K for 4.5 ps, cooled it to 1400 K in 9 ps and then to 100 K, and relaxed it. r²SCAN at 500 eV (PAW, Γ point, dipole correction) then relaxed it for up to 12 steps, towards 0.12 eV/Å. Atoms tagged 0 stayed where the potentials put them, and those tagged 2 moved as one body. The undoped stacks' and crystalline oxides' values were calculated beforehand in the DFT code, with the same PAW files. A threshold shift is the vacuum step of a blank, which is the same stack with a layer of HfO₂, less this stack's. In trials with P alone, no chain of bonds joined the silica to the hafnia in 3 of 16 cells. The shift of such a cell is that of two separate faces with the oxide between them, and not of a bonded gate stack.", "check_against_measurements": "This method missed its check: for six elements, differences between mean shifts were 0.32 V off, where 0.25 was allowed and predicting no change gives 0.44. That supports a large change's direction, and not its size. The other quantities are unchecked. Measured with Al alone, in other stacks: +40 mV for each 10¹⁴/cm² (Suarez-Segovia et al., IEEE Electron Device Letters), and +0.12 V for 0.56 nm of its oxide (Zheng et al., IEEE Transactions on Electron Devices, 2022). No measured shift was compared for P.", "limits": "There is no silicon channel, gate metal or fixed charge, and the layer was put at the interface by hand. The potentials have no explicit long-range electrostatics. PET-MAD's energies favour large dipoles more than r²SCAN's do, so it probably exaggerates differences between layers. The slab's free faces can set its gap. The melt's height is fixed by an assumed volume for each oxide, which the added thickness mostly repeats.", "note": "This is one small glass. Its step scatters from glass to glass by 0.6 to 1.2 V, depending on the layer, so only the mean of many is a prediction. A state's shares are as the DFT code divides it among the atoms, and another division would give other shares.", "zero_of_the_shifts": "The blank only adds HfO₂ to HfO₂, which should shift nothing, yet its vacuum step lies 0.26 ± 0.05 V from that of the stack with no layer, for an unknown cause. So the zero of these shifts is unsure by about that much, and those from the blank were mostly more negative than the measured ones.", "threshold_shift_of_all_cells_V": {"mean": 0.041, "standard_error": 0.094, "cells": 127, "mean_from_the_stack_with_no_layer": 0.302}, "r2SCAN": {"vacuum_step_hafnia_less_silica_eV": -2.018, "slab_gap_eV": 4.018, "highest_filled_state_shares": {"O": 0.95, "Si": 0.0, "Hf": 0.04, "P": 0.0, "Al": 0.0}, "lowest_empty_state_shares": {"O": 0.42, "Si": 0.0, "Hf": 0.58, "P": 0.0, "Al": 0.0}, "threshold_shift_V": 0.742, "largest_force_left_eV_per_angstrom": 0.096, "dopants": {"Al": {"effective_coordination_number": 4.27, "oxygen_bond_angstrom": 1.797, "share_of_its_oxygens_on_Si": 0.35, "share_of_its_oxygens_on_Hf": 0.5}, "P": {"effective_coordination_number": 3.98, "oxygen_bond_angstrom": 1.525, "share_of_its_oxygens_on_Si": 0.25, "share_of_its_oxygens_on_Hf": 0.38}}, "Si_O_Si_bridges": 42, "oxygens_on_one_Si": 12, "O_O_bonds": 0}, "structure_from_the_learned_potentials": {"cell_angstrom": [10.5, 10.5, 29.0], "elements": "O O O O O O Si O Si Si Si O O O O O Si Si Si O O O O O O Si Si Si O O O Si O O O O Si O O O O Si O O O O Si Si O O Si Si O O Si O O O O O Si Si Si Si O O O Si O O O Si O O Hf O O Hf Hf Hf O O O Hf O O O O Hf O O O Hf O O Hf O O O O Hf O Hf O O Hf O O O O O O Hf Hf Hf O Hf Hf O O O Hf Hf O Hf O O O Hf O Hf O O O O O O O O Hf Hf O O Hf O P O O Al O O O O Al Al Al Al P O O O O Al O O O", "tags": "0100011001001011101011011001110111101000011011110111000011000001101010102222111211211221221221212221112212222111221111111222111212112121212222111111111111111111111111", "positions_angstrom": [[2.609, 7.785, 8.358], [7.272, 5.935, 12.451], [5.663, 5.964, 8.575], [4.306, 8.141, 6.41], [8.296, 1.01, 6.246], [6.101, 8.067, 11.449], [10.078, 2.377, 11.776], [8.242, 5.737, 7.57], [5.286, 4.387, 8.509], [0.959, 6.424, 14.697], [10.488, 8.053, 6.524], [6.395, 3.799, 7.499], [4.291, 0.483, 12.713], [2.153, 3.563, 5.79], [4.995, 4.032, 10.069], [1.07, 9.604, 9.74], [3.56, 4.153, 10.881], [8.825, 5.439, 6.083], [1.265, 8.071, 9.243], [3.838, 4.085, 7.847], [4.918, 1.214, 10.368], [3.257, 5.522, 11.661], [0.274, 1.742, 6.08], [8.659, 2.742, 12.504], [7.09, 9.93, 13.163], [6.728, 1.001, 6.576], [0.624, 3.317, 6.324], [7.749, 9.261, 14.518], [7.783, 6.619, 9.856], [10.007, 0.92, 10.978], [6.477, 1.127, 8.204], [5.769, 0.26, 9.368], [1.093, 6.239, 13.087], [6.965, 10.273, 10.377], [3.713, 2.932, 11.944], [6.797, 8.0, 7.594], [1.022, 3.244, 9.385], [1.538, 8.068, 6.006], [9.853, 0.628, 8.274], [2.889, 5.972, 6.334], [6.051, 10.086, 6.153], [2.15, 6.709, 11.903], [1.429, 1.667, 9.351], [4.785, 4.361, 5.43], [6.162, 2.291, 12.692], [2.307, 4.039, 9.893], [4.849, 1.79, 11.888], [0.304, 0.518, 9.604], [9.567, 6.902, 5.786], [10.362, 3.423, 10.528], [7.157, 9.315, 11.659], [7.431, 7.054, 11.358], [9.976, 4.324, 5.754], [4.895, 9.647, 8.474], [7.15, 6.618, 8.387], [6.222, 2.207, 5.593], [9.184, 9.905, 14.832], [1.335, 7.11, 10.549], [7.487, 4.775, 5.32], [0.604, 3.731, 7.878], [3.409, 4.463, 6.313], [5.507, 8.925, 7.156], [6.265, 3.812, 5.879], [7.438, 2.83, 13.546], [3.026, 7.895, 12.516], [0.049, 7.833, 8.175], [0.695, 2.417, 12.918], [2.859, 7.511, 6.774], [10.039, 6.755, 15.282], [9.984, 9.557, 6.175], [8.476, 8.332, 11.641], [9.77, 0.587, 6.667], [8.902, 3.588, 21.665], [1.91, 8.839, 21.672], [7.153, 10.253, 22.151], [3.653, 1.193, 23.68], [0.029, 10.081, 20.058], [5.105, 9.917, 16.56], [5.358, 7.69, 19.622], [5.404, 2.34, 23.253], [1.125, 1.767, 19.107], [8.551, 2.499, 17.616], [3.658, 8.884, 23.631], [9.058, 0.898, 16.149], [3.813, 5.038, 16.176], [1.906, 6.117, 21.863], [7.156, 6.444, 23.675], [2.282, 9.629, 17.473], [7.154, 5.003, 22.149], [1.905, 3.59, 21.668], [2.185, 7.495, 15.123], [5.408, 3.586, 21.666], [3.654, 10.252, 22.154], [4.312, 7.883, 16.708], [8.904, 8.837, 21.669], [8.871, 8.931, 19.388], [0.156, 6.444, 23.677], [5.403, 0.866, 21.865], [7.155, 1.194, 23.675], [0.203, 1.687, 15.709], [1.819, 10.45, 19.201], [5.514, 9.322, 18.572], [8.904, 2.341, 23.25], [3.656, 3.635, 23.625], [10.3, 7.417, 19.783], [1.907, 7.588, 23.255], [1.905, 0.867, 21.864], [0.154, 1.195, 23.678], [3.656, 6.442, 23.676], [5.366, 1.078, 17.549], [7.461, 7.499, 19.883], [4.042, 2.58, 19.442], [0.155, 10.254, 22.153], [3.655, 5.003, 22.149], [8.573, 1.616, 19.399], [8.98, 0.074, 18.065], [5.467, 4.149, 19.307], [8.85, 5.992, 19.213], [6.774, 2.351, 19.664], [8.738, 7.707, 17.747], [6.884, 9.79, 15.816], [5.406, 7.589, 23.251], [1.905, 2.34, 23.253], [0.154, 8.885, 23.628], [5.376, 0.833, 19.419], [3.597, 0.026, 20.077], [7.391, 10.448, 20.031], [8.905, 0.864, 21.863], [2.16, 3.417, 19.472], [5.403, 8.838, 21.666], [7.531, 3.874, 16.429], [7.27, 4.919, 20.013], [5.406, 6.115, 21.86], [3.399, 7.743, 19.845], [7.152, 8.886, 23.625], [1.736, 6.802, 17.781], [7.155, 3.637, 23.627], [5.354, 6.094, 18.381], [0.152, 3.636, 23.624], [0.154, 5.004, 22.15], [8.905, 7.589, 23.254], [8.906, 6.116, 21.863], [2.113, 3.868, 17.529], [1.737, 6.688, 19.684], [6.868, 5.942, 16.063], [3.768, 0.275, 14.151], [4.154, 9.314, 14.563], [8.826, 5.204, 17.353], [5.092, 6.255, 16.506], [5.946, 3.738, 17.449], [5.041, 6.609, 14.477], [7.796, 2.114, 15.02], [7.129, 4.266, 14.313], [1.36, 1.976, 14.453], [3.722, 7.672, 14.067], [2.538, 7.994, 16.849], [6.717, 6.112, 14.119], [2.537, 4.225, 16.099], [4.537, 1.016, 15.214], [1.385, 5.036, 15.454], [2.274, 0.471, 14.17], [2.628, 3.004, 15.2], [8.575, 6.81, 16.241], [7.73, 7.642, 14.623], [3.441, 5.018, 20.017], [0.436, 4.914, 19.913]]}, "structure_after_r2SCAN": {"cell_angstrom": [10.5, 10.5, 29.0], "elements": "O O O O O O Si O Si Si Si O O O O O Si Si Si O O O O O O Si Si Si O O O Si O O O O Si O O O O Si O O O O Si Si O O Si Si O O Si O O O O O Si Si Si Si O O O Si O O O Si O O Hf O O Hf Hf Hf O O O Hf O O O O Hf O O O Hf O O Hf O O O O Hf O Hf O O Hf O O O O O O Hf Hf Hf O Hf Hf O O O Hf Hf O Hf O O O Hf O Hf O O O O O O O O Hf Hf O O Hf O P O O Al O O O O Al Al Al Al P O O O O Al O O O", "tags": "0100011001001011101011011001110111101000011011110111000011000001101010102222111211211221221221212221112212222111221111111222111212112121212222111111111111111111111111", "positions_angstrom": [[2.609, 7.785, 8.358], [7.357, 5.9, 12.371], [5.663, 5.964, 8.575], [4.306, 8.141, 6.41], [8.296, 1.01, 6.246], [6.093, 8.004, 11.404], [10.009, 2.349, 11.688], [8.242, 5.737, 7.57], [5.286, 4.387, 8.509], [0.875, 6.321, 14.504], [10.488, 8.053, 6.524], [6.395, 3.799, 7.499], [4.199, 0.354, 12.471], [2.153, 3.563, 5.79], [4.988, 4.025, 10.07], [1.087, 9.59, 9.739], [3.54, 4.129, 10.854], [8.825, 5.439, 6.083], [1.26, 8.067, 9.216], [3.838, 4.085, 7.847], [4.794, 1.263, 10.209], [3.254, 5.501, 11.629], [0.274, 1.742, 6.08], [8.563, 2.711, 12.341], [6.964, 9.888, 13.138], [6.728, 1.001, 6.576], [0.624, 3.317, 6.324], [7.673, 9.196, 14.448], [7.836, 6.638, 9.824], [9.975, 0.878, 10.938], [6.477, 1.127, 8.204], [5.722, 0.278, 9.333], [1.011, 6.15, 12.903], [6.851, 10.308, 10.41], [3.646, 2.893, 11.908], [6.797, 8.0, 7.594], [1.009, 3.226, 9.367], [1.538, 8.068, 6.006], [9.853, 0.628, 8.274], [2.889, 5.972, 6.334], [6.051, 10.086, 6.153], [2.093, 6.65, 11.774], [1.432, 1.654, 9.357], [4.785, 4.361, 5.43], [6.088, 2.151, 12.543], [2.282, 4.034, 9.878], [4.748, 1.73, 11.755], [0.311, 0.497, 9.588], [9.567, 6.902, 5.786], [10.313, 3.399, 10.462], [7.079, 9.302, 11.634], [7.473, 7.058, 11.317], [9.976, 4.324, 5.754], [4.895, 9.647, 8.474], [7.15, 6.618, 8.387], [6.222, 2.207, 5.593], [9.131, 9.804, 14.71], [1.266, 7.02, 10.441], [7.487, 4.775, 5.32], [0.604, 3.731, 7.878], [3.409, 4.463, 6.313], [5.507, 8.925, 7.156], [6.265, 3.812, 5.879], [7.342, 2.739, 13.374], [2.932, 7.872, 12.357], [0.049, 7.833, 8.175], [0.598, 2.408, 12.85], [2.859, 7.511, 6.774], [9.95, 6.651, 15.068], [9.984, 9.557, 6.175], [8.443, 8.384, 11.612], [9.77, 0.587, 6.667], [8.81, 3.43, 21.395], [1.817, 8.681, 21.402], [7.06, 10.095, 21.88], [3.56, 1.035, 23.409], [-0.017, 9.909, 19.801], [4.98, 9.823, 16.34], [5.276, 7.563, 19.361], [5.312, 2.182, 22.983], [1.025, 1.642, 18.864], [8.464, 2.408, 17.422], [3.566, 8.726, 23.36], [9.017, 0.823, 15.987], [3.72, 4.944, 15.944], [1.813, 5.96, 21.592], [7.063, 6.286, 23.405], [2.265, 9.549, 17.19], [7.062, 4.845, 21.879], [1.813, 3.432, 21.398], [2.109, 7.376, 14.922], [5.315, 3.428, 21.396], [3.561, 10.094, 21.884], [4.234, 7.765, 16.485], [8.812, 8.679, 21.399], [8.792, 8.806, 19.139], [0.063, 6.286, 23.407], [5.31, 0.708, 21.595], [7.062, 1.036, 23.405], [0.199, 1.551, 15.603], [1.733, 10.333, 18.919], [5.434, 9.207, 18.331], [8.811, 2.183, 22.98], [3.563, 3.477, 23.354], [10.206, 7.274, 19.558], [1.814, 7.43, 22.985], [1.812, 0.709, 21.594], [0.061, 1.037, 23.407], [3.564, 6.284, 23.405], [5.087, 0.987, 17.331], [7.364, 7.368, 19.631], [3.922, 2.463, 19.222], [0.062, 10.096, 21.883], [3.562, 4.845, 21.879], [8.456, 1.514, 19.193], [8.933, -0.014, 17.872], [5.363, 4.008, 19.048], [8.769, 5.862, 18.98], [6.648, 2.214, 19.412], [8.665, 7.596, 17.524], [6.826, 9.752, 15.742], [5.313, 7.432, 22.981], [1.812, 2.182, 22.983], [0.061, 8.727, 23.358], [5.26, 0.692, 19.179], [3.488, -0.119, 19.82], [7.297, 10.314, 19.777], [8.812, 0.706, 21.592], [2.053, 3.289, 19.221], [5.31, 8.68, 21.396], [7.445, 3.769, 16.209], [7.18, 4.774, 19.749], [5.313, 5.957, 21.59], [3.307, 7.624, 19.568], [7.06, 8.728, 23.355], [1.614, 6.724, 17.534], [7.062, 3.479, 23.357], [5.251, 5.961, 18.139], [0.059, 3.478, 23.354], [0.062, 4.846, 21.88], [8.813, 7.432, 22.984], [8.813, 5.958, 21.593], [2.015, 3.792, 17.303], [1.65, 6.565, 19.43], [6.78, 5.821, 15.872], [3.704, 0.174, 13.921], [4.07, 9.22, 14.371], [8.758, 5.092, 17.116], [5.003, 6.14, 16.279], [5.856, 3.59, 17.207], [4.965, 6.514, 14.272], [7.766, 2.036, 14.831], [6.963, 4.156, 14.123], [1.308, 1.861, 14.313], [3.647, 7.578, 13.881], [2.467, 7.89, 16.627], [6.64, 6.02, 13.96], [2.452, 4.124, 15.876], [4.508, 0.934, 14.935], [1.296, 4.906, 15.212], [2.211, 0.374, 13.958], [2.587, 2.883, 15.019], [8.498, 6.698, 16.033], [7.619, 7.581, 14.527], [3.329, 4.903, 19.755], [0.326, 4.77, 19.664]]}, "run_times": ["melt and quench of 2 cells with the learned potential PET-MAD, 64 runs (166 atoms): 2,057 to 5,194 s each on 4 vCPUs (AMD EPYC, Intel Xeon).", "r²SCAN relaxation, 127 runs (166 atoms): 99 to 726 s each on 16 vCPUs (AMD EPYC, Intel Xeon).", "HSE06 single point, 4 runs (166 atoms): 439 to 823 s each on 16 vCPUs (AMD EPYC, Intel Xeon)."]}